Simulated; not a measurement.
{"formula": "Ba2B5O9(OH)", "space_group": "P2_1/c", "property": "refractive index and optical absorption", "method": {"name": "r²SCAN by independent particles, moved to HSE06's gap, without excitons, local fields, phonons or spin–orbit coupling", "program": "dft", "known_error": "In our tests on 54 crystals with direct gaps over 1.2 eV, it missed the refractive index measured below the gap by 3% on average, while Abbe numbers were about a quarter too high, and absorption near the edge was often only half the measured."}, "notes": ["The onsets share the error of HSE06's gap. In our tests on 19 crystals other than halides to which it gave over 6 eV, HSE06 missed the measured gap, mostly an edge of absorption, by 0.65 eV on average, and was usually too narrow.", "The remaining notes are on the crystal's structure and ground state.", "The gap in r²SCAN is typically 20 to 30% too narrow, by our tests."], "structure": {"cell": {"a": 6.644, "b": 8.65, "c": 14.728, "beta": 93.51}, "sites": [["Ba", "4e", -0.0003, 0.1537, 0.3934], ["Ba", "4e", 0.4542, 0.5106, 0.7205], ["H", "4e", 0.0915, 0.0207, 0.0597], ["B", "4e", 0.0389, 0.172, 0.6909], ["B", "4e", 0.0623, 0.5458, 0.3244], ["B", "4e", 0.2916, 0.7353, 0.8895], ["B", "4e", 0.332, 0.1862, 0.5771], ["B", "4e", 0.4463, 0.6926, 0.0504], ["O", "4e", 0.0622, 0.1685, 0.2197], ["O", "4e", 0.0723, 0.541, 0.6129], ["O", "4e", 0.1324, 0.0659, 0.7573], ["O", "4e", 0.1426, 0.1516, 0.5994], ["O", "4e", 0.1712, 0.6302, 0.8317], ["O", "4e", 0.2384, 0.6051, 0.376], ["O", "4e", 0.2858, 0.6905, 0.9865], ["O", "4e", 0.3598, 0.194, 0.4844], ["O", "4e", 0.4253, 0.6903, 0.1396], ["O", "4e", 0.4898, 0.2153, 0.638]], "relaxed_in": "r²SCAN", "starting_structure": "a measured one from the Crystallography Open Database"}, "values": {"refractive_index_at_long_wavelengths": 1.64, "electronic_permittivity": 2.68, "refractive_index_at_589_nm": 1.65, "refractive_index_at_589_nm_by_polarisation": {"along b": 1.62, "nearly perpendicular to the bc plane": 1.66, "at 7° from c": 1.67}, "birefringence_at_long_wavelengths": 0.043, "birefringence_at_589_nm": 0.045, "abbe_number": 75, "onset_of_direct_absorption_at_1_per_μm_eV": 7.01, "onset_above_band_gap_eV": 0.42, "onset_of_direct_absorption_at_10_per_μm_eV": 7.95, "direct_absorption_at_589_nm_per_μm": 0, "efficiency_of_an_ideal_solar_cell_0.5_μm_thick_by_direct_absorption_percent": 0.0}, "ground_state": {"method": "r²SCAN", "program": "dft", "energy_above_hull_meV_per_atom": 0, "magnetic_order": "none"}, "notes_on_the_results": {"notes": ["Every transition is moved up by 1.15 eV, which makes the least direct gap 6.60 eV, as in HSE06. That is also its band gap, to within 0.02 eV.", "The transition across r²SCAN's least direct gap, at Γ, is weak: its Kane energy 2|p|²/m is 0.09 eV, as a mean over polarisations. That is summed over the 4 transitions within about 0.03 eV of the lowest. The first transition at that point whose mean Kane energy is 1 eV or more lies 1.74 eV higher.", "Direct absorption that is under 1 per μm, but can still matter in a thick piece, begins at the least direct gap of 6.60 eV.", "Some polarisation reaches 1 per μm at 6.90 eV, and at 7.20 eV all of them do, a spread of 0.30 eV. The first polarisation lies at 23° from a and the last at 21° from c, 88° apart.", "Up to 14 eV, the mean ε₂, smoothed by 0.1 eV, has a peak of 2.6 at 11.6 eV."]}, "run_times": {"this_property": ["HSE06 single point with band energies (72 atoms, 8 k-points, bands at 5 k-points): 48 s on 32 vCPUs (AMD EPYC).", "r²SCAN single point with independent-particle optics (72 atoms, 24 k-points, 12-point k-mesh for the optics, 423 bands, k·p interpolation between the k-points): 81 s on 16 vCPUs (AMD EPYC).", "r²SCAN single point with independent-particle optics (72 atoms, 24 k-points, 1 k-point for the optics, 165 empty bands): 42 s on 16 vCPUs (AMD EPYC).", "Together these used 58 vCPU-minutes."]}}